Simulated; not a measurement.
{"formula": "LiGeSbSe3", "space_group": "P3m1", "property": "band gap", "method": {"name": "HSE06, without phonons or spin–orbit coupling, but for the values that name the coupling", "program": "dft", "known_error": "In our tests on 150 semiconductors to which it gave 1 to 4 eV, HSE06 missed the measured gap by 0.3 eV on average, and was up to about 1 eV too narrow in ionic ones."}, "notes": ["HSE06's band edges were sought on its k-mesh, at points where the ground state's bands lie at or near their edges, and where its own levels pointed to a narrower gap. So a place that symmetry doesn't fix is usually taken from those bands, and is only rough.", "The change that spin–orbit coupling makes to the gap is from HSE06 made self-consistent with it.", "In our tests on 16 gaps under 4 eV, HSE06 with the coupling was 0.2 eV narrower than measured on average, and it can be 1 eV narrower in an ionic crystal.", "Coordinates of k are in the reciprocal axes of the conventional cell."], "structure": {"cell": {"a": 4.007, "c": 10.026}, "sites": [["Li", "1a", 0, 0, 0], ["Ge", "1b", "1/3", "2/3", 0.3118], ["Sb", "1c", "2/3", "1/3", 0.6759], ["Se", "1a", 0, 0, 0.5093], ["Se", "1b", "1/3", "2/3", 0.8499], ["Se", "1c", "2/3", "1/3", 0.1741]], "relaxed_in": "r²SCAN", "starting_structure": "a calculated one, made by putting other elements into a structure from the Materials Project or the Crystallography Open Database and relaxing it with the learned potential PET-OMat"}, "values": {"band_gap_eV": 1.03, "gap_type": "indirect, but nearly direct", "valence_top_at": "near k = (0.04, 0.01, 0)", "conduction_bottom_at": "Γ", "least_direct_gap_eV": 1.06, "least_direct_gap_at": "Γ", "band_gap_with_spin_orbit_eV": 0.89, "gap_type_with_spin_orbit": "indirect", "least_direct_gap_with_spin_orbit_eV": 0.94}, "ground_state": {"method": "r²SCAN", "program": "dft", "energy_above_hull_meV_per_atom": 64, "band_gap_eV": 0.87, "band_gap_with_spin_orbit_eV": 0.73, "magnetic_order": "none"}, "notes_on_the_results": {"notes": ["At their nearest, the two edges' k-points lie 0.09 Å⁻¹ apart."]}, "run_times": {"this_property": ["HSE06 single point with band energies, 2 runs (6 atoms): 16 s (144 k-points, bands at 6 k-points) and 20 s (36 k-points, bands at 3 k-points) on 16 vCPUs.", "HSE06+SOC single point with band energies (6 atoms, 36 k-points, bands at 3 k-points): 1.8 min on 16 vCPUs (Intel Xeon).", "Together these used 39 vCPU-minutes."]}}